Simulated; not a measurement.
{"formula": "TbB4", "space_group": "P4/mbm", "property": "relaxed structure and ground state", "method": {"name": "r²SCAN0", "program": "our DFT code", "in_general": "The crystal is relaxed with density functional theory in our DFT code, a plane-wave PAW code, using r²SCAN0, a hybrid of r²SCAN with a quarter of exact exchange, with spin. DFT starts from a learned potential's guess (PET-MAD or PET-OMat) where that lies near the starting structure, and from the starting structure too where the guess goes far. A few collinear magnetic orders are tried wherever a moment survives, and the relaxation keeps the starting symmetry unless such an order lowers it. All this is at 0 K, for perfectly ordered crystals, without zero-point energy, spin–orbit coupling, a Hubbard U or long-range dispersion forces. Here r²SCAN relaxes each crystal first and searches its magnetic orders. r²SCAN0 then relaxes it again on a coarser k-mesh, and its energy is corrected to the usual mesh by the change that r²SCAN shows between the two. In HSE06, where we tested it, that leaves an error of about 2 meV per atom in an insulator, and up to 20 in a metal. Where both functionals give a crystal no moments and a gap of over 0.15 eV, and r²SCAN shows that the coarser mesh displaces its structure, that is corrected in the same way.", "caveats": ["Holding 4f in the core can leave false steps in formation energy against La and Lu, which keep it in the valence. We haven't measured them in r²SCAN0. A frozen 4f shell overstates the lanthanides' contraction. In our r²SCAN tests against measured cells, insulators' volumes were typically 2% too large with Pr or Nd and 1 to 2% too small with Dy to Tm, against 0.5% too large with Y, La or Lu.", "Our PAW files hold the 4f electrons of Tb in the core, as those of a trivalent ion, so its 4f moments and levels are left out unless a method treats that shell by name."]}, "notes": ["Tb is calculated as trivalent, with its 4f electrons held in the core, so their moment and levels are left out. Its PAW file is pslibrary's, regenerated by Quantum ESPRESSO 7.5's atomic code with an added f projector that was set by agreement with VASP.", "Holding 4f in the core can leave false steps in formation energy against La and Lu, which keep it in the valence. We haven't measured them in r²SCAN0. A frozen 4f shell overstates the lanthanides' contraction. In our r²SCAN tests against measured cells, insulators' volumes were typically 2% too large with Pr or Nd and 1 to 2% too small with Dy to Tm, against 0.5% too large with Y, La or Lu.", "r²SCAN0 began from r²SCAN's result, and ran on a coarser k-mesh. Its energy is corrected to the usual mesh by the change that r²SCAN shows between the two, which in a metal leaves it uncertain by 5 to 20 meV per atom."], "structure": {"cell": {"a": 7.09, "c": 4.015}, "sites": [["Tb", "4g", 0.1806, 0.6806, 0], ["B", "4e", 0, 0, 0.2042], ["B", "4h", 0.4129, 0.9129, 0.5], ["B", "8j", 0.0387, 0.175, 0.5]], "relaxed_in": "r²SCAN0", "starting_structure": "a measured one from the Crystallography Open Database", "before_relaxation": {"space_group": "P4/mbm", "cell": {"a": 7.12, "c": 4.031}, "sites": [["Tb", "4g", 0.183, 0.683, 0], ["B", "4e", 0, 0, 0.207], ["B", "4h", 0.418, 0.918, 0.5], ["B", "8j", 0.044, 0.176, 0.5]]}}, "values": {"volume_Å3_per_atom": 10.09, "density_g_per_cm3": 6.65, "formation_energy_eV_per_atom": -0.684, "band_gap_eV": 0.0, "magnetic_order_without_4f_moments": "none"}, "measured": ["Measured at an unlisted temperature: a = 7.120 Å and c = 4.031 Å (Elf et al., Solid State Communications, 1981; COD 1511519). The relaxed volume is 1.2% smaller. In the measured cell, the relaxed fractional coordinates put every atom within 0.06 Å of its measured place."], "notes_on_the_results": {"notes": ["Relaxed TbB₄: space group P4/mbm, 20 atoms in the primitive cell, 10.09 Å³ per atom, 6.65 g/cm³", "Neighbours: Tb has 18 B at 2.73 to 3.07 Å and 5 Tb (1 at 3.62 and 4 at 3.68 Å). B1 has 5 B (1 at 1.64 and 4 at 1.74 Å) and 4 Tb at 2.73 Å. B2 has 3 B (2 at 1.72 and 1 at 1.75 Å) and 6 Tb (4 at 2.84 and 2 at 3.07 Å). B3 has 5 B (1 at 1.72, 2 at 1.74 and 2 at 1.80 Å) and 4 Tb (2 at 2.74 and 2 at 2.83 Å).", "Formation energy: −0.684 eV per atom, from hcp Tb (space group P6_3/mmc, with weak ferromagnetic 5d moments in r²SCAN0) and α-rhombohedral B (space group R-3m).", "Magnetism: no moments. Tb's 4f moment is left out, since its 4f electrons are held in the core.", "r²SCAN had relaxed the crystal to 10.17 Å³ per atom.", "Band gap (r²SCAN0): none, so it is a metal."]}, "run_times": {"this_calculation": ["Our DFT code, r²SCAN single point, 4 runs (20 atoms): from 7 s (48 k-points, spin-polarised) to 38 s (160 k-points, spin-polarised, light settings) on 4 vCPUs, summing to 88 s.", "Our DFT code, r²SCAN single point, 2 runs (20 atoms, 432 k-points): 4 to 11 s each on 16 vCPUs.", "Our DFT code, r²SCAN relaxation (20 atoms, 180 k-points, 5 steps): 5 s on 16 vCPUs (AMD EPYC).", "Our DFT code, r²SCAN0 relaxation (20 atoms, 54 k-points, 6 steps): 9.5 min on 16 vCPUs (Intel Xeon).", "Together these used 2.7 vCPU-hours."]}}